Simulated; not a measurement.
{"formula": "LiTaH4", "space_group": "P4/mmm", "property": "electric field gradients and quadrupole couplings", "method": {"name": "r²SCAN", "program": "dft", "known_error": "In our tests on 74 crystals, 83 quadrupole couplings of various elements lay typically 10% from the measured ones, and within 25% four times in five, though small ones can be far off."}, "notes": ["The gradients are for atoms at rest. Vzz is the tensor's principal value of largest size. A coupling is the size of eQVzz/h, for the isotope's tabulated quadrupole moment Q (Stone, IAEA, INDC(NDS)-0833, 2021).", "Spin–orbit coupling is left out, which can move the gradients at and beside Ta. In our tests it moved some heavy elements' by next to nothing, and Bi's in Bi₂Se₃ by over half.", "Our tests had no ²H."], "caution": "Some of these results are doubtful; see the notes after them.", "values": {"sites": {"Li": {"Vzz_1e21_V_per_m2": -0.06, "asymmetry": 0.0, "Vzz_axis": "along c", "isotope": "7Li", "quadrupole_coupling_size_MHz": 0.055, "highest_NQR_line_MHz": 0.028}, "Ta": {"Vzz_1e21_V_per_m2": 7.05, "asymmetry": 0.0, "isotope": "181Ta", "quadrupole_coupling_size_MHz": 541, "highest_NQR_line_MHz": 116}, "H": {"Vzz_1e21_V_per_m2": -0.5, "asymmetry": 0.7, "isotope": "2H", "quadrupole_coupling_size_MHz": 0.035, "highest_NQR_line_MHz": 0.032}}}, "structure": {"cell": {"a": 2.993, "c": 5.004}, "sites": [["Li", "1a", 0, 0, 0], ["Ta", "1d", 0.5, 0.5, 0.5], ["H", "4i", 0, 0.5, 0.2569]], "relaxed_in": "r²SCAN", "starting_structure": "a calculated one from the Alexandria database"}, "ground_state": {"method": "r²SCAN", "program": "dft", "energy_above_hull_meV_per_atom": 0, "magnetic_order": "none"}, "notes_on_the_results": {"notes": ["At Ta and H, a coarser mesh of k-points may change the gradient by up to a quarter, or by 0.04 × 10²¹ V/m² where it is small."]}, "run_times": {"this_property": ["r²SCAN single point with electric field gradients (6 atoms, 8,664 k-points): 6 s on 16 vCPUs (Intel Xeon).", "r²SCAN single point with electric field gradients (6 atoms, 4,050 k-points): 10 s on 4 vCPUs (Intel Xeon).", "Together these used 2.3 vCPU-minutes."]}}